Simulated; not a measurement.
{"formula": "MgZnSn2", "space_group": "P4/mmm", "property": "Mössbauer parameters", "of": {"nucleus": "119Sn"}, "method": {"name": "r²SCAN", "program": "dft", "known_error": "In our tests its isomer shifts missed 27 measured ones by 0.12 mm/s on average, and its splittings were typically a quarter off, and too large for tin(II)."}, "notes": ["The parameters are for atoms at rest. Velocities are for the γ ray of 23.87 keV. The splitting has the sign of eQVzz, for the excited level's tabulated quadrupole moment Q of −132 mb (Stone, IAEA, INDC(NDS)-0833, 2021).", "The isomer shift is against CaSnO₃ or SnO₂, from the density at the nucleus by a straight line that is fitted to the measured shifts of 27 sites. How well it ranks similar crystals hasn't been tested.", "Spin–orbit coupling is left out, which can move the gradients at and beside Sn. In our tests it moved some heavy elements' by next to nothing, and Bi's in Bi₂Se₃ by over half.", "The remaining notes are on the crystal's structure and ground state.", "r²SCAN puts grey tin, the reference for Sn, about 0.1 eV per atom too far below white tin, the metal (against the real difference in Mehl et al., arXiv:2010.07168). So a metal's formation energy can be about 0.1 eV too high for each Sn atom, as our fit to measured intermetallics also finds, with a wide scatter. That changes its energy above the hull only where elemental Sn is a competing phase."], "values": {"sites": {"Sn": {"isomer_shift_mm_per_s": 2.58, "quadrupole_splitting_mm_per_s": -0.76, "Vzz_1e21_V_per_m2": 8.97, "asymmetry": 0.41, "Vzz_axis": "at right angles to c"}}}, "structure": {"cell": {"a": 4.597, "c": 4.198}, "sites": [["Mg", "1a", 0, 0, 0], ["Zn", "1c", 0.5, 0.5, 0], ["Sn", "2e", 0, 0.5, 0.5]], "relaxed_in": "r²SCAN", "starting_structure": "a calculated one from the Alexandria database"}, "ground_state": {"method": "r²SCAN", "program": "dft", "energy_above_hull_meV_per_atom": 199, "magnetic_order": "none"}, "notes_on_the_results": {"notes": ["By Löwdin's projections, Sn's valence shell holds 1.75 s and 3.15 p electrons, of which the p orbital along the axis of Vzz holds 0.92 electrons, and the two across it 1.12 each on average. These counts move charge from anions to cations, so they compare only between sites with like neighbours, and to about 0.03 electron. In our tests an imbalance of under 0.2 electron followed the gradient poorly. In a few test crystals an s electron was worth about +3.6 mm/s of shift, and a p electron −0.4."]}, "run_times": {"this_property": ["r²SCAN single point with electric field gradients (4 atoms, 10,982 k-points): 22 s on 16 vCPUs (Intel Xeon).", "r²SCAN single point with electric field gradients (4 atoms, 4,212 k-points): 32 s on 4 vCPUs (Intel Xeon).", "r²SCAN single point (4 atoms, 2,200 k-points): 24 s on 4 vCPUs (Intel Xeon).", "Together these used 9.6 vCPU-minutes."]}}